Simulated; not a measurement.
{"formula": "ZrOsSi", "space_group": "Pnma", "property": "Bader charges", "method": {"name": "r²SCAN, with Bader's analysis of the density", "program": "our DFT code", "known_error": "In our tests on over 100 crystals, our DFT code's and VASP's mean charges of an element differed by 0.01 e in the median, and by about 0.3 e at most, in perchlorates, where our DFT code's match a calculation with all the electrons."}, "notes": ["A Bader charge is not an oxidation state: in a salt it's usually smaller, and in an alloy it also counts how the atoms share the space.", "Our own script averages the atoms' charges, and gives any maximum of the density on a bond between two like atoms of a non-metal or metalloid to those atoms.", "Electrons between the atoms, as in an electride, count as an atom's unless the density has a maximum there.", "The values leave out spin–orbit coupling."], "values": {"mean_charges_e": {"Zr": 1.69, "Os": -1.7, "Si": 0.01}, "mean_basin_volumes_Å3": {"Zr": 13.1, "Os": 22.0, "Si": 13.5}}, "structure": {"cell": {"a": 6.44, "b": 4.071, "c": 7.41}, "sites": [["Zr", "4c", 0.0083, 0.25, 0.1857], ["Os", "4c", 0.1616, 0.25, 0.5588], ["Si", "4c", 0.2896, 0.25, 0.8794]], "relaxed_in": "r²SCAN", "starting_structure": "a calculated one from the Materials Project"}, "ground_state": {"method": "r²SCAN", "program": "our DFT code", "energy_above_hull_meV_per_atom": 5, "magnetic_order": "none"}, "notes_on_the_results": {"notes": ["The remaining notes are on the crystal's structure and ground state.", "The crystal lies 5 meV per atom above another structure of this formula, one built by analogy with a form of HfOsSi, in space group Ima2."]}, "run_times": {"this_property": ["Our DFT code, r²SCAN single point with Bader charges (12 atoms, 450 k-points): 66 s on 4 vCPUs (AMD EPYC)."]}}